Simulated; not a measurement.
{"formula": "SbH3SO4F6", "space_group": "P-1", "property": "Mössbauer parameters", "of": {"nucleus": "121Sb"}, "method": {"name": "r²SCAN+rVV10", "program": "dft", "known_error": "In our tests its isomer shifts missed 16 measured ones by 0.5 mm/s on average, and its quadrupole couplings missed 83 measured ones of various elements, three of them Sb's, by 10% in the median."}, "notes": ["The parameters are for atoms at rest. Velocities are for the γ ray of 37.13 keV. The coupling is eQVzz, for the ground level's tabulated quadrupole moment Q of −543 mb (Stone, IAEA, INDC(NDS)-0833, 2021).", "The isomer shift is against InSb, from the density at the nucleus by a straight line that is fitted to the measured shifts of 16 sites. In our tests that line put InSb itself at +0.47 mm/s, and not at zero. How well it ranks similar crystals hasn't been tested.", "Spin–orbit coupling is left out, which can move the gradients at and beside Sb. In our tests it moved some heavy elements' by next to nothing, and Bi's in Bi₂Se₃ by over half.", "Where the asymmetry is near 1, the signs and Vzz's axis say little.", "The remaining notes are on the crystal's structure and ground state.", "In a crystal of molecules, the gap in r²SCAN+rVV10 was typically 35 to 45% narrower than by G₀W₀ in our tests."], "structure": {"cell": {"a": 4.958, "b": 7.676, "c": 9.418, "alpha": 87.33, "beta": 74.43, "gamma": 88.75}, "sites": [["Sb", "2i", 0.163, 0.2496, 0.3233], ["H", "2i", 0.1682, 0.0151, 0.8358], ["H", "2i", 0.1756, 0.4712, 0.8452], ["H", "2i", 0.4273, 0.7231, 0.4126], ["S", "2i", 0.4219, 0.24, 0.8187], ["O", "2i", 0.1948, 0.113, 0.8978], ["O", "2i", 0.3063, 0.8001, 0.1698], ["O", "2i", 0.3188, 0.4118, 0.8895], ["O", "2i", 0.3895, 0.2524, 0.6619], ["F", "2i", 0.0462, 0.4508, 0.2256], ["F", "2i", 0.12, 0.8776, 0.7306], ["F", "2i", 0.1106, 0.6898, 0.5012], ["F", "2i", 0.2724, 0.0518, 0.4186], ["F", "2i", 0.4249, 0.3894, 0.3762], ["F", "2i", 0.4213, 0.1966, 0.1445]], "relaxed_in": "r²SCAN+rVV10", "starting_structure": "a measured one, of the deuterated compound, from the Crystallography Open Database"}, "values": {"sites": {"Sb": {"isomer_shift_mm_per_s": 10.05, "quadrupole_coupling_mm_per_s": -0.58, "Vzz_1e21_V_per_m2": 1.33, "asymmetry": 0.86, "Vzz_axis": "towards a neighbouring F"}}}, "ground_state": {"method": "r²SCAN+rVV10", "program": "dft", "energy_above_hull_meV_per_atom": 0, "magnetic_order": "none"}, "notes_on_the_results": {"notes": ["By Löwdin's projections, Sb's valence shell holds 0.87 s and 1.46 p electrons, of which the p orbital along the axis of Vzz holds 0.49 electrons, and the two across it 0.48 each on average. These counts move charge from anions to cations, so they compare only between sites with like neighbours, and to about 0.03 electron. In our tests an imbalance of under 0.2 electron followed the gradient poorly. In a few test crystals an s electron was worth about −19 mm/s of shift, and a p electron +1.", "The remaining notes are on the crystal's structure and ground state.", "Its volume ends 7% smaller than in the measured structure from which it began. The calculation leaves out thermal and zero-point expansion."]}, "run_times": {"this_property": ["r²SCAN+rVV10 single point with electric field gradients (30 atoms, 128 k-points): 21 s on 16 vCPUs (AMD EPYC).", "r²SCAN+rVV10 single point (30 atoms, 128 k-points): 38 s on 16 vCPUs (AMD EPYC).", "Together these used 16 vCPU-minutes."]}}